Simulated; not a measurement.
{"formula": "C21H14FIO2S", "space_group": "P-1", "property": "orbital make-up of the electronic states", "method": {"name": "r²SCAN+rVV10, with Löwdin's projections of the states", "program": "our DFT code", "known_error": "In our tests on 61 crystals, our DFT code and VASP agreed within 0.05 eV on a centre and 1 point on a share nine times in ten, but another choice of orbitals often changes a share by 10 to 60% of itself, and typically moves a centre by 0.1 eV, or by 0.3 for an early metal's d and 0.7 for a metal's p."}, "notes": ["Our DFT code projects the states on free atoms' orbitals, made orthogonal by Löwdin's method, and our own script averages over energy, so counts and shares are approximate.", "A shell's centre is the mean energy of the middle 80% of its filled states, over all its element's atoms, and its marks are the means around their 10% and 90% points. Its count includes its share of the bonds, so a formally empty shell has one too.", "What a shell has below the lowest energy that is counted, as in the 2s bands of N, O and F, is left out, so its count can be short.", "Energies are from the valence-band top, and states are counted down to −12 eV. A shell may have gaps between its marks, so its centre is a mean and needn't be a level. Weight in a distant band can pull a mark far out, and the centre too.", "The shares of the highest filled and the lowest empty state are means over any states that are degenerate with them. Those within 0.3 eV can differ, since a flatter band nearby can outweigh that state.", "The rest of the states lies in shells that aren't named, such as most elements' outer s, or in no orbital, as between the atoms.", "These states are calculated without spin–orbit coupling, which would split I 5p.", "The remaining notes are on the crystal's structure and ground state.", "In a crystal of molecules, the gap in r²SCAN+rVV10 was typically 35 to 45% narrower than by G₀W₀ in our tests."], "structure": {"cell": {"a": 7.979, "b": 10.632, "c": 11.104, "alpha": 73, "beta": 72.7, "gamma": 79.58}, "sites": [["C", "2i", 0.0446, 0.0914, 0.0934], ["C", "2i", 0.0628, 0.9551, 0.346], ["C", "2i", 0.0779, 0.6539, 0.7275], ["C", "2i", 0.0814, 0.5687, 0.6533], ["C", "2i", 0.0937, 0.0311, 0.69], ["C", "2i", 0.1028, 0.9639, 0.8164], ["C", "2i", 0.1415, 0.6045, 0.8371], ["C", "2i", 0.1446, 0.4364, 0.6854], ["C", "2i", 0.1989, 0.0793, 0.1315], ["C", "2i", 0.2103, 0.0102, 0.2564], ["C", "2i", 0.2065, 0.471, 0.8737], ["C", "2i", 0.2061, 0.3877, 0.7964], ["C", "2i", 0.272, 0.4259, 0.9892], ["C", "2i", 0.2765, 0.6779, 0.2287], ["C", "2i", 0.3228, 0.4659, 0.1588], ["C", "2i", 0.331, 0.533, 0.2461], ["C", "2i", 0.3418, 0.3074, 0.0566], ["C", "2i", 0.3755, 0.3312, 0.168], ["C", "2i", 0.3943, 0.4552, 0.3517], ["C", "2i", 0.4415, 0.2552, 0.2733], ["C", "2i", 0.4465, 0.3205, 0.3633], ["H", "2i", 0.0272, 0.7568, 0.6993], ["H", "2i", 0.0389, 0.1429, 0.9945], ["H", "2i", 0.0702, 0.9007, 0.4439], ["H", "2i", 0.1422, 0.6705, 0.8947], ["H", "2i", 0.1657, 0.6965, 0.3092], ["H", "2i", 0.1452, 0.3734, 0.6243], ["H", "2i", 0.2087, 0.0738, 0.6197], ["H", "2i", 0.2237, 0.9545, 0.8456], ["H", "2i", 0.2565, 0.2844, 0.8211], ["H", "2i", 0.2394, 0.723, 0.1374], ["H", "2i", 0.3345, 1, 0.2809], ["H", "2i", 0.3844, 0.7284, 0.2285], ["H", "2i", 0.4035, 0.5014, 0.4242], ["H", "2i", 0.4884, 0.1519, 0.2827], ["O", "2i", 0.2608, 0.5224, 0.0513], ["O", "2i", 0.4543, 0.9127, 0.9334], ["S", "2i", 0.389, 0.1532, 0.0162], ["I", "2i", 0.4585, 0.7888, 0.4747], ["F", "2i", 0.0216, 0.617, 0.5455]], "relaxed_in": "r²SCAN+rVV10", "starting_structure": "a measured one from the Crystallography Open Database"}, "values": {"filled_shells": {"C 2p": {"electrons_per_atom": 2.8, "centre_eV": -5.19, "lower_mark_eV": -9.7, "upper_mark_eV": -1.4}, "H 1s": {"electrons_per_atom": 0.7, "centre_eV": -6.03, "lower_mark_eV": -10.0, "upper_mark_eV": -3.6}, "O 2p": {"electrons_per_atom": 4.4, "centre_eV": -4.38, "lower_mark_eV": -8.3, "upper_mark_eV": -1.1}, "S 3p": {"electrons_per_atom": 2.7, "centre_eV": -5.45, "lower_mark_eV": -9.1, "upper_mark_eV": -1.2}, "I 5p": {"electrons_per_atom": 5.0, "centre_eV": -2.08, "lower_mark_eV": -4.7, "upper_mark_eV": -0.9}, "F 2p": {"electrons_per_atom": 5.3, "centre_eV": -6.44, "lower_mark_eV": -9.6, "upper_mark_eV": -3.7}}, "shares_within_0.3_eV_of_the_valence_band_top_percent": {"C 2p": 84, "I 5p": 8, "O 2p": 2, "F 2p": 2, "S 3p": 2, "the rest": 2}, "shares_within_0.3_eV_of_the_conduction_band_bottom_percent": {"C 2p": 86, "O 2p": 5, "S 3p": 2, "F 2p": 1, "H 1s": 1, "the rest": 5}, "shares_of_the_highest_filled_state_percent": {"C 2p": 85, "I 5p": 9, "F 2p": 2, "O 2p": 2, "S 3p": 1, "the rest": 1}, "shares_of_the_lowest_empty_state_percent": {"C 2p": 87, "O 2p": 4, "F 2p": 2, "S 3p": 1, "H 1s": 1, "the rest": 5}}, "ground_state": {"method": "r²SCAN+rVV10", "program": "our DFT code", "energy_above_hull_meV_per_atom": 245, "magnetic_order": "none"}, "run_times": {"this_property": ["Our DFT code, r²SCAN+rVV10 single point with density of states (80 atoms, 36 k-points, 288-point k-mesh for the density of states): 16 min on 16 vCPUs (Intel Xeon)."]}}